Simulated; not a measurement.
{"formula": "K3TlFe2Cl9", "space_group": "Cm", "property": "effective masses", "method": {"name": "r²SCAN+U+rVV10 without spin–orbit coupling or phonons, as the bare bands' conductivity masses, averaged over each edge's carriers at 300 K", "program": "The DFT code and BoltzTraP2 26.3.1"}, "notes": ["A carrier's mass is the harmonic mean over directions.", "The distance to the next band is the least at one k-point, among the states within 0.1 eV of the edge.", "A density-of-states mass is that of one band with both spins which would hold as many carriers.", "Spin–orbit coupling on its heavy atoms can change the masses markedly.", "The moments are held in their order, which a real crystal may have lost at 300 K. Another order, even of nearly the same energy, can halve or double a heavy mass.", "These masses can depend strongly on the U, and with the same U two codes differed by a quarter in one of our tests. Real carriers in such a crystal may hop as small polarons, which are left out.", "Coordinates of k are in the reciprocal axes of the conventional cell.", "The remaining notes are on the crystal's structure and ground state.", "In our tests on five chlorides and bromides, the gap in r²SCAN with a U was up to 1.5 eV too narrow.", "r²SCAN+U+rVV10 can choose the wrong magnetic order, or give one to a crystal that really has none.", "With a U, an order of the d orbitals can distort a crystal far more than it really does."], "caution": "Some of these results are doubtful; see the notes after them.", "structure": {"cell": {"a": 12.18, "b": 6.994, "c": 9.503, "beta": 90.61}, "sites": [["K", "2a", 0, 0, 0], ["K", "2a", 0.3118, 0, 0.2923], ["K", "2a", 0.6471, 0, 0.6239], ["Tl", "2a", 0.332, 0, 0.8145], ["Fe", "2a", 0.6578, 0, 0.163], ["Fe", "2a", 0.9814, 0, 0.4634], ["Cl", "2a", 0.0984, 0, 0.666], ["Cl", "2a", 0.4779, 0, 0.0629], ["Cl", "2a", 0.8566, 0, 0.2622], ["Cl", "4b", 0.0974, 0.2458, 0.35], ["Cl", "4b", 0.2149, 0.2532, 0.0079], ["Cl", "4b", 0.3727, 0.2594, 0.5618]], "relaxed_in": "r²SCAN+U+rVV10 (U = 2.5 eV on Fe)", "starting_structure": "a calculated one from the Alexandria database"}, "values": {"electron_mass_mₑ": 3.4, "electron_masses_by_direction_mₑ": {"along b": 2.7, "at 15° from the normal to the bc plane": 3.1, "at 15° from c": 5.3}, "electron_density_of_states_mass_mₑ": 2.6, "effective_density_of_conduction_states_at_300_K_per_cm3": 1e+20, "conduction_bottom_at": "near k = (1, 0.33, −0.5)", "distance_to_the_next_conduction_band_of_its_spin_eV": 0.09, "distance_to_the_conduction_bottom_of_the_other_spin_eV": 1.94, "hole_mass_mₑ": 15, "hole_masses_by_direction_mₑ": {"at 22° from [101]": 8.5, "at 8° from [10−1]": 24, "along b": 27}, "hole_density_of_states_mass_mₑ": 7.8, "effective_density_of_valence_states_at_300_K_per_cm3": 5.5e+20, "valence_top_at": "near k = (1, 0.26, −0.5)", "distance_to_the_next_valence_band_of_its_spin_eV": 0.48, "distance_to_the_valence_top_of_the_other_spin_eV": 0.23}, "ground_state": {"method": "r²SCAN+U+rVV10", "program": "dft", "energy_above_hull_meV_per_atom": 71, "magnetic_order": "ferrimagnetic"}, "notes_on_the_results": {"notes": ["HSE06 puts the valence top at zone-boundary point k = (1, 0, −0.5), so the holes' masses may differ from these.", "The remaining notes are on the crystal's structure and ground state.", "The crystal's relaxation moved far from the starting structure.", "The crystal's relaxation began in space group P-3m1 with 15 atoms in the primitive cell, and didn't keep that symmetry."], "on_the_method": {"known_error": "We have no test on magnets or on bands as narrow as its electrons' and holes', whose masses depend strongly on the functional and the U, and whose real carriers often hop as small polarons."}}, "run_times": {"this_property": ["r²SCAN+U+rVV10 single point with band energies, 6 runs (15 atoms, 96 k-points, spin-polarised): from 12 s (bands at 2 k-points) to 2.7 min (bands at 320 k-points) on 16 vCPUs, summing to 7.2 min.", "BoltzTraP2, band interpolation and Boltzmann transport (15 atoms, 7 bands, 245 irreducible k-points): 5 s on 4 vCPUs (AMD EPYC).", "Together these used 1.9 vCPU-hours."]}}